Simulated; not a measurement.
{"formula": "Rb2RhF6", "space_group": "P-3m1", "property": "infrared spectrum", "method": {"name": "r²SCAN, from the harmonic vibrations at Γ and the Born charges, with those charges from Berry phases, and with the electronic permittivity in HSE06", "program": "dft", "known_error": "In our tests of r²SCAN on 200 measured infrared and Raman lines of 41 crystals, half of the frequencies were within 1.6% and nine in ten within 7%, soft ones worst, but no intensity was compared with a measurement; none of those tests was on a magnet."}, "notes": ["In our tests HSE06's electronic permittivity was 5% below the measured one in MnO, and 7 to 25% below PBEsol+U's in four oxides.", "By symmetry, the optical modes are 3A1g + 4Eg, seen in Raman spectra alone; 3A2u + 4Eu, seen in infrared spectra alone; and A1u + A2g, seen in neither.", "Only a few kinds of bond are examined in naming a mode's motion, so it may also stretch others.", "The lines are at their harmonic, transverse frequencies. Stability away from Γ wasn't calculated. Intensities are areas, averaged over directions and for a mole of the formula as it's written. A relative one has the largest as 100, and is null where symmetry forbids the line. Brackets give the direction of the field that is absorbed. Only the main shares of the kinetic energy are given.", "The remaining notes are on the crystal's structure and ground state.", "r²SCAN can choose the wrong magnetic order, or give one to a crystal that really has none."], "caution": "The crystal's structure or ground state is in some doubt; see the notes after the results.", "structure": {"cell": {"a": 5.913, "c": 4.778}, "sites": [["Rb", "2d", "1/3", "2/3", 0.2899], ["Rh", "1a", 0, 0, 0], ["F", "6i", 0.1562, 0.8438, 0.7771]], "relaxed_in": "r²SCAN", "starting_structure": "a calculated one from the Materials Project"}, "values": {"infrared_active_lines": 7, "strongest_line_cm-1": 577, "its_intensity_km_per_mol": 868, "total_intensity_km_per_mol": 1546, "highest_polar_longitudinal_frequency_cm-1": 631, "lines": [{"frequency_cm-1": 66, "symmetry": "Eg", "relative_intensity": null, "raman_active": true, "kinetic_energy": "F 57%, Rb 43%", "motion": "turns RhF₆ groups"}, {"frequency_cm-1": 74, "symmetry": "A1g", "relative_intensity": null, "raman_active": true, "kinetic_energy": "Rb 100%"}, {"frequency_cm-1": 81, "symmetry": "A2u (∥ c)", "relative_intensity": 7, "raman_active": false, "kinetic_energy": "Rb 56%, Rh 22%, F 22%"}, {"frequency_cm-1": 98, "symmetry": "Eg", "relative_intensity": null, "raman_active": true, "kinetic_energy": "Rb 56%, F 44%"}, {"frequency_cm-1": 99, "symmetry": "A2g", "relative_intensity": null, "raman_active": false, "kinetic_energy": "F 100%", "motion": "turns RhF₆ groups"}, {"frequency_cm-1": 102, "symmetry": "Eu (⊥ c)", "relative_intensity": 19, "raman_active": false, "kinetic_energy": "Rb 56%, F 23%, Rh 21%"}, {"frequency_cm-1": 214, "symmetry": "Eu (⊥ c)", "relative_intensity": 0, "raman_active": false, "kinetic_energy": "F 98%", "motion": "bends RhF₆ groups"}, {"frequency_cm-1": 233, "symmetry": "Eg", "relative_intensity": null, "raman_active": true, "kinetic_energy": "F 99%", "motion": "bends RhF₆ groups"}, {"frequency_cm-1": 234, "symmetry": "A1g", "relative_intensity": null, "raman_active": true, "kinetic_energy": "F 100%", "motion": "bends RhF₆ groups"}, {"frequency_cm-1": 247, "symmetry": "A2u (∥ c)", "relative_intensity": 3, "raman_active": false, "kinetic_energy": "F 77%, Rh 23%", "motion": "bends RhF₆ groups"}, {"frequency_cm-1": 265, "symmetry": "A1u", "relative_intensity": null, "raman_active": false, "kinetic_energy": "F 100%", "motion": "bends RhF₆ groups"}, {"frequency_cm-1": 290, "symmetry": "Eu (⊥ c)", "relative_intensity": 4, "raman_active": false, "kinetic_energy": "F 82%, Rh 17%", "motion": "bends RhF₆ groups"}, {"frequency_cm-1": 330, "symmetry": "Eg", "relative_intensity": null, "raman_active": true, "kinetic_energy": "F 99%", "motion": "stretches Rh–F antisymmetrically"}, {"frequency_cm-1": 570, "symmetry": "A2u (∥ c)", "relative_intensity": 44, "raman_active": false, "kinetic_energy": "F 72%, Rh 28%", "motion": "stretches Rh–F antisymmetrically"}, {"frequency_cm-1": 577, "symmetry": "Eu (⊥ c)", "relative_intensity": 100, "raman_active": false, "kinetic_energy": "F 66%, Rh 34%", "motion": "stretches Rh–F antisymmetrically"}, {"frequency_cm-1": 577, "symmetry": "A1g", "relative_intensity": null, "raman_active": true, "kinetic_energy": "F 100%", "motion": "stretches Rh–F symmetrically"}]}, "ground_state": {"method": "r²SCAN", "program": "dft", "energy_above_hull_meV_per_atom": 0, "magnetic_order": "antiferromagnetic"}, "notes_on_the_results": {"notes": ["The Born charges, as means over directions and each element's atoms, are 1.32 for Rb, 3.17 for Rh and −0.97 for F. A line's dipole needn't follow from the mean Born charges, since their principal values run from −1.74 to −0.57 for F.", "The remaining notes are on the crystal's structure and ground state.", "Learned potentials relaxed some other structures of this formula and put them higher, and DFT didn't calculate them, so one may still be lower.", "Without a U, the gap in r²SCAN of a compound with moments on an open d shell can be several times too narrow.", "The ground state leaves out spin–orbit coupling, which is strong on Rh, and can change or remove the moments, and with them the order and any gap."]}, "run_times": {"this_property": ["r²SCAN finite-difference Γ-point phonons with their ground state (18 atoms, 196 k-points, spin-polarised): 4.6 min on 16 vCPUs (AMD EPYC).", "r²SCAN single point with Berry-phase polarisation, 8 runs (18 atoms, 196 k-points, spin-polarised): 8 to 55 s each on 16 vCPUs (AMD EPYC), summing to 4.4 min.", "HSE06 single point (18 atoms, 36 k-points, spin-polarised): 30 s on 16 vCPUs (AMD EPYC).", "HSE06 DFPT permittivity and Born charges with their ground state (18 atoms, 36 k-points, further k-points of its own for the field's response, spin-polarised): 9.0 min on 32 vCPUs (Intel Xeon).", "Together these used 7.3 vCPU-hours."]}}